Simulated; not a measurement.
{"formula": "NaBaFe2F9", "space_group": "P2_1/c", "property": "orbital make-up of the electronic states", "method": {"name": "r²SCAN+U (U = 2.5 eV on Fe), with Löwdin's projections of the states", "program": "our DFT code", "known_error": "In our tests on eleven compounds of Cr to Ni, VASP's U, which acts on other orbitals than our DFT code's, gave the d states 1 to 9 points more of the valence edge, in one made the lowest empty state another band's, and moved the d states' centre up by up to 0.4 eV and the anion's p down by up to 0.6 in the five where those were compared, while another choice of orbitals often changes a share by 10 to 60% of itself."}, "notes": ["Our DFT code projects the states on free atoms' orbitals, made orthogonal by Löwdin's method, and our own script averages over energy, so counts and shares are approximate.", "A shell's centre is the mean energy of the middle 80% of its filled states, over all its element's atoms, and its marks are the means around their 10% and 90% points. Its count includes its share of the bonds, so a formally empty shell has one too.", "What a shell has below the lowest energy that is counted, as in the 2s bands of N, O and F, is left out, so its count can be short.", "Energies are from the valence-band top, and states are counted down to −12 eV, or −17 for Ba 5p. A shell may have gaps between its marks, so its centre is a mean and needn't be a level. Weight in a distant band can pull a mark far out, and the centre too.", "The U lowers the filled states of the shell that it acts on and raises the empty ones, so these figures depend on its size.", "The shares of the highest filled and the lowest empty state are means over any states that are degenerate with them. Those within 0.3 eV can differ, since a flatter band nearby can outweigh that state.", "The rest of the states lies in shells that aren't named, such as most elements' outer s, or in no orbital, as between the atoms. Most metals' empty p shells aren't projected on, so their neighbours' counts and shares take in part of that weight.", "The empty d shell of Ba is projected on for the shares, and not for the counts.", "The d shell of Ba is wide enough to take in part of the neighbours' states, so its weight in the filled states can be too high.", "These states are calculated without spin–orbit coupling, which would split Ba 5p.", "The remaining notes are on the crystal's structure and ground state.", "In our tests on five chlorides and bromides, the gap in r²SCAN with a U was up to 1.5 eV too narrow. We have tested no fluoride, whose gap may be several eV too narrow.", "r²SCAN+U can choose the wrong magnetic order, or give one to a crystal that really has none."], "structure": {"cell": {"a": 5.458, "b": 17.478, "c": 8.951, "beta": 125.17}, "sites": [["Na", "4e", 0.0302, 0.0383, 0.2946], ["Ba", "4e", 0.1559, 0.7138, 0.9358], ["Fe", "4e", 0.3132, 0.1236, 0.0915], ["Fe", "4e", 0.49, 0.5811, 0.7329], ["F", "4e", 0.0867, 0.5764, 0.4984], ["F", "4e", 0.1123, 0.0825, 0.5525], ["F", "4e", 0.1147, 0.208, 0.9322], ["F", "4e", 0.2859, 0.1644, 0.2783], ["F", "4e", 0.2988, 0.6652, 0.2988], ["F", "4e", 0.3249, 0.0683, 0.9042], ["F", "4e", 0.3118, 0.5792, 0.8609], ["F", "4e", 0.4915, 0.1889, 0.7805], ["F", "4e", 0.4979, 0.0314, 0.2414]], "relaxed_in": "r²SCAN+U (U = 2.5 eV on Fe)", "starting_structure": "a measured one from the Crystallography Open Database"}, "values": {"filled_shells": {"Ba 5p": {"electrons_per_atom": 6.0, "centre_eV": -8.86, "lower_mark_eV": -8.9, "upper_mark_eV": -7.9}, "Fe 3d": {"electrons_per_atom": 5.5, "centre_eV": -4.93, "lower_mark_eV": -6.2, "upper_mark_eV": -1.0}, "F 2p": {"electrons_per_atom": 5.7, "centre_eV": -2.06, "lower_mark_eV": -4.2, "upper_mark_eV": -0.8}}, "shares_within_0.3_eV_of_the_valence_band_top_percent": {"F 2p": 73, "Fe 3d": 25, "the rest": 2}, "shares_within_0.3_eV_of_the_conduction_band_bottom_percent": {"Fe 3d": 92, "F 2p": 8}, "shares_of_the_highest_filled_state_percent": {"F 2p": 75, "Fe 3d": 23, "the rest": 1}, "shares_of_the_lowest_empty_state_percent": {"Fe 3d": 92, "F 2p": 7, "the rest": 1}}, "ground_state": {"method": "r²SCAN+U", "program": "our DFT code", "energy_above_hull_meV_per_atom": 0, "magnetic_order": "antiferromagnetic"}, "notes_on_the_results": {"notes": ["The highest energy at which Ba 5p holds most of the states is −8.76 eV, and the next band begins 2.40 eV above that."]}, "run_times": {"this_property": ["Our DFT code, r²SCAN+U single point with density of states, 2 runs (52 atoms, 60 k-points, 320-point k-mesh for the density of states, spin-polarised): 11 min each on 16 vCPUs (AMD EPYC).", "Of these, the runs added for the analysis of the shells (methods run: r²SCAN+U) used 3.0 vCPU-hours.", "Of these, the runs added for the analysis of the band edges (methods run: r²SCAN+U) used 2.9 vCPU-hours.", "A calculation may also rest on runs that weren't added for it."]}}